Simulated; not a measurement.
{"formula": "K2BeF4", "space_group": "Pnma", "property": "large polarons", "method": {"name": "r²SCAN, by Fröhlich's model and Feynman's solution of it, from the band masses, the Born charges and the vibrations at Γ", "program": "dft", "known_error": "In our tests on six simple semiconductors and halides, the electrons' coupling lay within 20% of the value that follows from measurements in five (listed by Devreese, arXiv:cond-mat/0004497) and was half of it in CuCl (whose measured phonon we took from memory), and holes, edges of d or f bands and compounds of Pb, Bi or Po weren't tested."}, "notes": ["Masses are in electron masses, at the polar phonons' energy from each band edge, and α is the Fröhlich coupling. The model leaves out short-range forces, which can trap a carrier whatever its α.", "Here k is in the reciprocal vectors of the cell that is given.", "The remaining notes are on the crystal's structure and ground state.", "The gap of a halide in r²SCAN is typically 25 to 35% too narrow, by our tests."], "caution": "The crystal's structure or ground state is in some doubt; see the notes after the results.", "structure": {"cell": {"a": 7.286, "b": 5.614, "c": 9.802}, "sites": [["K", "4c", 0.0143, 0.25, 0.1906], ["K", "4c", 0.3424, 0.25, 0.9075], ["Be", "4c", 0.2656, 0.25, 0.5799], ["F", "4c", 0.1919, 0.25, 0.4307], ["F", "4c", 0.4772, 0.25, 0.5856], ["F", "8d", 0.1893, 0.0252, 0.6517]], "relaxed_in": "r²SCAN", "starting_structure": "a measured one from the Crystallography Open Database"}, "values": {"electron_frohlich_coupling": 5.62, "electron_polaron_binding_meV": null, "electron_polaron_mass_m_e": null, "hole_frohlich_coupling": 20.7, "hole_polaron_binding_meV": null, "hole_polaron_mass_m_e": null, "mean_longitudinal_polar_phonon_meV": 37}, "ground_state": {"method": "r²SCAN", "program": "dft", "energy_above_hull_meV_per_atom": 0, "magnetic_order": "none"}, "notes_on_the_results": {"notes": ["ε∞ is 1.93 and ε₀ is 6.68, and 1/ε∞ − 1/ε₀, as a mean over directions, is 0.368. The longitudinal polar modes that screen most lie between 17 and 111 meV. One mean stands for them only roughly.", "Electrons, at Γ: the conductivity mass is 0.56, and α uses ⟨√m⟩² = 0.56. Summed over the polar modes, α is 5.62, and with a mean phonon of 37 meV the length √(ħ/2mω) is 13.6 Å. The polaron is bound by 228 meV, and its mass is 3.1. The polaron's binding and mass count as no value, since so strongly coupled a carrier may well trap itself and hop, which a large polaron's model doesn't describe.", "Holes, at Γ: the conductivity mass is 7.2, and α uses ⟨√m⟩² = 7.7. Summed over the polar modes, α is 20.72, and with a mean phonon of 37 meV the length √(ħ/2mω) is 3.7 Å. The polaron is bound by 1780 meV, and its mass is 26000. The polaron's binding and mass count as no value, since so strongly coupled a carrier may well trap itself and hop, which a large polaron's model doesn't describe. Another valley at the zone-boundary point k = (0, 0.5, 0.5), 0.05 eV further from the gap, is left out.", "The remaining notes are on the crystal's structure and ground state.", "Learned potentials relaxed some other structures of this formula and put them higher, and DFT didn't calculate them, so one may still be lower."]}, "run_times": {"this_property": ["r²SCAN DFPT Γ-point phonons, permittivity and Born charges with their ground state (28 atoms, 24 k-points, further k-points of its own for the field's response): 45 s on 16 vCPUs (Intel Xeon).", "r²SCAN single point with band energies (28 atoms, 24 k-points, bands at 56 k-points): 7 s on 16 vCPUs (AMD EPYC).", "r²SCAN single point with band energies, 3 runs (28 atoms, 24 k-points, bands at 4 k-points): 16 to 19 s each on 4 vCPUs (Intel Xeon), summing to 54 s.", "Together these used 17 vCPU-minutes."]}}